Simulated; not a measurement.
{"series": "added H (4/3 for each (1×1) cell), on H-ended (111) faces of the class: group IV", "what_changes": "the material, and with it the slab's cell and thickness", "about": "These values are gathered from the members' own records, and the series may have further members that aren't given here. A pair of members is compared in the methods that have both. The methods disagree on it if two put it in opposite orders, each by more than any stated margin, and it's otherwise too close to tell if one is within that margin. Signs are counted likewise. A percentage is null where the mean size is within the margin. Agreement between methods doesn't show that they're right.", "quantities": [{"quantity": "the mean energy of 1/2 H₂(g) → H(surface), in eV", "methods_and_checks": ["r²SCAN+rVV10, on the lowest structures that a search on learned potentials and DFT's relaxations found. A mean or a change counts from the starting surface. RPBE, rev-vdW-DF2 and HSE06 are single points on the r²SCAN+rVV10 structures and lattice, and of those only rev-vdW-DF2 has dispersion. The cell keeps the untreated lattice, so a modified layer can be strained. Energies have no zero-point, thermal or spin–orbit terms, and none is a barrier. Against measurements, r²SCAN+rVV10 overbound atoms on metals by a mean 12% of their bonds (28% for halogens), where RPBE erred by 5%, and its shifts of levels were off by 38%. Both missed our marks. No binding energy was checked on a semiconductor."], "members": [{"member": "Ge(111), with one H on each top Ge atom, at 9.6 per nm²", "note": "Back bonds broken in the cell: 6. Added atoms that lie beneath a neighbour: 0. Atoms other than H, N, O, S and halogens that lie over 1.2 Å from the starting places that they best match: 3 Ge (up to 5.2 Å; 3 lifted by over 1.5 Å, and at most 3.7).", "r²SCAN+rVV10": 0.21, "RPBE": 0.24, "rev-vdW-DF2": 0.23, "HSE06": 0.19}, {"member": "Si(111), with one H on each top Si atom, at 10.4 per nm²", "note": "Back bonds broken in the cell: 6. Added atoms that lie beneath a neighbour: 0. Atoms other than H, N, O, S and halogens that lie over 1.2 Å from the starting places that they best match: 3 Si (up to 5.1 Å; 3 lifted by over 1.5 Å, and at most 3.6).", "r²SCAN+rVV10": 0.09, "RPBE": 0.13, "rev-vdW-DF2": 0.1, "HSE06": 0.08}], "agreement": {"margin": 0.03, "all methods": {"on_each_member's_sign": {"agree": 2, "disagree": 0}, "on_each_pair's_order": {"agree": 1, "disagree": 0}}, "RPBE against r²SCAN+rVV10": {"on_each_member's_sign": {"agree": 2, "disagree": 0}, "on_each_pair's_order": {"agree": 1, "disagree": 0}, "mean_difference": 0.035, "mean_absolute_difference_as_percent_of_the_mean_size": 23.3, "mean_absolute_difference_in_changes_between_members_as_percent_of_their_mean_size": 8.3}, "rev-vdW-DF2 against r²SCAN+rVV10": {"on_each_member's_sign": {"agree": 2, "disagree": 0}, "on_each_pair's_order": {"agree": 1, "disagree": 0}, "mean_difference": 0.015, "mean_absolute_difference_as_percent_of_the_mean_size": 10.0, "mean_absolute_difference_in_changes_between_members_as_percent_of_their_mean_size": 8.3}, "HSE06 against r²SCAN+rVV10": {"on_each_member's_sign": {"agree": 2, "disagree": 0}, "on_each_pair's_order": {"agree": 1, "disagree": 0}, "mean_difference": -0.015, "mean_absolute_difference_as_percent_of_the_mean_size": 10.0, "mean_absolute_difference_in_changes_between_members_as_percent_of_their_mean_size": 8.3}}}, {"quantity": "the rise of the vacuum level over the slab's inside, in eV", "methods_and_checks": ["r²SCAN+rVV10, on the lowest structures that a search on learned potentials and DFT's relaxations found. A mean or a change counts from the starting surface. RPBE, rev-vdW-DF2 and HSE06 are single points on the r²SCAN+rVV10 structures and lattice, and of those only rev-vdW-DF2 has dispersion. The cell keeps the untreated lattice, so a modified layer can be strained. Energies have no zero-point, thermal or spin–orbit terms, and none is a barrier. Against measurements, r²SCAN+rVV10 overbound atoms on metals by a mean 12% of their bonds (28% for halogens), where RPBE erred by 5%, and its shifts of levels were off by 38%. Both missed our marks. No binding energy was checked on a semiconductor. A rebuilt layer's shift of levels depends on the structure that its search ended in, which all the methods share. In 76 such layers a second search moved it by a mean 22% (0.24 eV) in r²SCAN+rVV10, and by up to 2 eV, with a change of sign. It moved 78 plain overlayers' shifts by a mean 4%, and seven of those by 0.05 to 0.5 eV."], "members": [{"member": "Ge(111), with one H on each top Ge atom, at 9.6 per nm²", "r²SCAN+rVV10": 0.01, "RPBE": 0.03, "rev-vdW-DF2": 0.0, "HSE06": 0.04}, {"member": "Si(111), with one H on each top Si atom, at 10.4 per nm²", "r²SCAN+rVV10": 0.05, "RPBE": 0.07, "rev-vdW-DF2": 0.04, "HSE06": 0.08}], "agreement": {"margin": 0.03, "all methods": {"on_each_member's_sign": {"agree": 1, "disagree": 0, "too_close_to_tell": 1}, "on_each_pair's_order": {"agree": 1, "disagree": 0}}, "RPBE against r²SCAN+rVV10": {"on_each_member's_sign": {"agree": 1, "disagree": 0, "too_close_to_tell": 1}, "on_each_pair's_order": {"agree": 1, "disagree": 0}, "mean_difference": 0.02, "mean_absolute_difference_as_percent_of_the_mean_size": 66.7, "mean_absolute_difference_in_changes_between_members_as_percent_of_their_mean_size": 0.0}, "rev-vdW-DF2 against r²SCAN+rVV10": {"on_each_member's_sign": {"agree": 1, "disagree": 0, "too_close_to_tell": 1}, "on_each_pair's_order": {"agree": 1, "disagree": 0}, "mean_difference": -0.01, "mean_absolute_difference_as_percent_of_the_mean_size": 33.3, "mean_absolute_difference_in_changes_between_members_as_percent_of_their_mean_size": 0.0}, "HSE06 against r²SCAN+rVV10": {"on_each_member's_sign": {"agree": 1, "disagree": 0, "too_close_to_tell": 1}, "on_each_pair's_order": {"agree": 1, "disagree": 0}, "mean_difference": 0.03, "mean_absolute_difference_as_percent_of_the_mean_size": 100.0, "mean_absolute_difference_in_changes_between_members_as_percent_of_their_mean_size": 0.0}}}]}